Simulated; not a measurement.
{"formula": "RuO2", "space_group": "P4_2/mnm", "property": "lattice thermal conductivity", "of": {"temperature_K": 600}, "method": {"name": "the phonons' Boltzmann equation with three-phonon, four-phonon and isotope scattering but none by electrons or spins, and wave-like tunnelling between branches, on forces from r²SCAN", "program": "The DFT code, phono3py 4.13 and FourPhonon 1.3, with our own scripts for the force constants", "known_error": "In our test on six metals, against the lattice's part in published calculations that have the electrons' scattering, three came within 15% and three were about 2 to 4 times too high, and four carbides and nitrides that we checked for their high values were 4 to 9 times too high."}, "notes": ["The conductivity is a mean over directions, for the perfect lattice as it is at 0 K, whether or not that survives to this temperature.", "The force constants were fitted to the forces in 108 randomly displaced supercells, without the long-range forces of Born charges, which need a gap.", "The forces are those of its antiferromagnetic order at 0 K. Heat that the spins carry is left out, and so is their scattering of phonons.", "In r²SCAN the crystal has no gap, or one of under 0.1 eV. Heat that electrons carry, which is most of a good metal's, is left out, and so is their scattering of phonons. In our test, InAs, InSb and black phosphorus, whose calculated gaps are under 0.1 eV, came within 13% of their measured conductivities. Cu, TiC and θ-TaN came within 15% of the lattice's part in published calculations that have that scattering, but W was 4 times as high. Al was about 2 to 3.5 times as high as published even without it.", "The strongest bonds set the cubic forces' share, which says little of a loosely held atom.", "The carriers' medians are weighted by the heat that each mode carries, and that of the free path needn't be the product of the other two. These medians follow whichever modes still carry the heat, so more scattering can raise them.", "Branches are counted from the lowest at each wavevector.", "The phonons' mesh has 2,057 wavevectors, and a listed mode's share of the heat is that of all its equivalent wavevectors together. The modes nearest Γ also stand for the longer waves that the mesh misses, so their shares, and those of the lowest frequencies, depend on the mesh.", "Tunnelling between branches is in the conductivity, and is left out of the shares of the heat and of the medians. Tunnelling isn't calculated again for any figure in grains, with one isotope or without four-phonon scattering.", "The grains' walls are taken to scatter every phonon.", "The heat capacity and the diffusivity too are the vibrations' alone.", "The supercells' electrons are smeared by 0.2 eV, which weakens any anomaly that comes from the Fermi surface.", "Wavevectors q are in the reciprocal axes of the conventional cell.", "The remaining notes are on the crystal's structure and ground state.", "Without a U, r²SCAN can turn an insulating oxide or halide with moments into a metal.", "r²SCAN can give a metal moments that are too large, or that the real one lacks, and can choose the wrong order."], "caution": "Some of these results are doubtful; see the notes after them.", "values": {"conductivity_W_per_m_K": 24, "conductivity_by_axis_W_per_m_K": {"a": 19, "b": 19, "c": 35}, "isotopically_pure_conductivity_W_per_m_K": 25, "conductivity_in_100_nm_grains_W_per_m_K": 15, "lattice_thermal_diffusivity_mm2_per_s": 6.8, "isochoric_heat_capacity_MJ_per_m3_K": 3.61, "heat_carriers": {"median_free_path_nm": 39, "median_speed_km_per_s": 4.2, "median_lifetime_ps": 7.7, "percent_of_heat_capacity_that_carries_half_the_heat": 1.4}, "frequency_below_which_heat_is_carried_cm-1": {"50%": 103, "90%": 254}, "percent_of_heat_by_frequency_cm-1": {"0 to 50": 20, "50 to 100": 28, "100 to 150": 16, "150 to 200": 15, "200 to 250": 10, "250 to 300": 5, "300 to 350": 2, "over 350": 3}, "percent_of_heat_by_branch": {"1": 32, "2": 19, "3": 27, "4": 8, "5": 5, "6": 3, "7 to 18": 5}, "modes_that_carry_the_most_heat": [{"branch": 3, "at": "q = (1/11, 0, 1/17)", "equivalent_wavevectors": 8, "frequency_cm-1": 74, "speed_km_per_s": 8.1, "lifetime_ps": 39, "percent_of_heat": 4.2}, {"branch": 3, "at": "q = (1/11, 0, 0)", "equivalent_wavevectors": 4, "frequency_cm-1": 45, "speed_km_per_s": 6.6, "lifetime_ps": 79, "percent_of_heat": 3.4}, {"branch": 1, "at": "q = (1/11, 0, 0)", "equivalent_wavevectors": 4, "frequency_cm-1": 28, "speed_km_per_s": 4.2, "lifetime_ps": 190, "percent_of_heat": 3.3}, {"branch": 1, "at": "q = (0, 0, 1/17)", "equivalent_wavevectors": 2, "frequency_cm-1": 29, "speed_km_per_s": 4.6, "lifetime_ps": 290, "percent_of_heat": 2.8}, {"branch": 2, "at": "q = (0, 0, 1/17)", "equivalent_wavevectors": 2, "frequency_cm-1": 29, "speed_km_per_s": 4.6, "lifetime_ps": 290, "percent_of_heat": 2.8}, {"branch": 1, "at": "q = (1/11, 1/11, 1/17)", "equivalent_wavevectors": 8, "frequency_cm-1": 38, "speed_km_per_s": 3.8, "lifetime_ps": 130, "percent_of_heat": 2.8}, {"branch": 3, "at": "q = (0, 0, 1/17)", "equivalent_wavevectors": 2, "frequency_cm-1": 56, "speed_km_per_s": 8.7, "lifetime_ps": 62, "percent_of_heat": 2.2}, {"branch": 1, "at": "q = (1/11, 1/11, 2/17)", "equivalent_wavevectors": 8, "frequency_cm-1": 62, "speed_km_per_s": 4.2, "lifetime_ps": 66, "percent_of_heat": 1.5}], "heat_capacity_weighted_anharmonic_linewidth_percent_of_frequency": 1.2, "cubic_forces_at_classical_thermal_displacements_percent_of_harmonic": 19, "four_phonon_percent_of_heat_carrying_phonons_scattering": 6, "tunnelling_percent_of_conductivity": 1}, "structure": {"cell": {"a": 4.497, "c": 3.11}, "sites": [["Ru", "2a", 0, 0, 0], ["O", "4f", 0.3045, 0.3045, 0]], "relaxed_in": "r²SCAN", "starting_structure": "a measured one from the Crystallography Open Database"}, "ground_state": {"method": "r²SCAN", "program": "dft", "energy_above_hull_meV_per_atom": 0, "magnetic_order": "antiferromagnetic"}, "notes_on_the_results": {"notes": ["Its phonons live so long that scattering by electrons, which is left out, may well dominate. So the conductivity may be several times too high, and fall too fast with temperature.", "The conductivity would be 7% higher without four-phonon scattering, and unchanged in the relaxation-time approximation.", "Our own correction for the longest sound waves, which phono3py's mesh samples poorly, gives 11% of the conductivity.", "The fitted force constants give no imaginary phonon.", "Its harmonic spectrum, by frozen waves, isn't settled, since shifts of the atoms by about 0.003 Å changed the energy or the moments by more than harmonic forces allow. So its stability isn't known, and the same may have spoilt the numbers here.", "The remaining notes are on the crystal's structure and ground state.", "The ground state leaves out spin–orbit coupling, which is strong on Ru, and can change or remove the moments, and with them the order and any gap."]}, "run_times": {"this_property": ["Drawing of randomly displaced supercells: 1 s on 4 vCPUs (AMD EPYC).", "r²SCAN single point, 112 runs (spin-polarised): from 31 s (18 atoms, 120 k-points) to 5.8 min (30 atoms, 150 k-points) on 16 vCPUs, summing to 3.3 h.", "phono3py and FourPhonon, phonon Boltzmann transport with three-phonon scattering and randomly sampled four-phonon processes, after a fit of force constants to given forces (6 atoms, 2,057 three-phonon q-points): 2.9 min on 16 vCPUs (AMD EPYC).", "Together these used 54 vCPU-hours."]}}